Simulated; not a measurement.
{"series": "recombinative desorption, as the site's atoms change (reaction: I* + H* → HI(g); crystal: Ge; face: (111)-2×2 with adatoms; cover of the other sites: none; site: an adatom and the nearest rest atom)", "what_changes": "the site's atoms", "about": "These values are gathered from the members' own records, and the series may have further members that aren't given here. A pair of members is compared in the methods that have both. The methods disagree on it if two put it in opposite orders, each by more than any stated margin, and it's otherwise too close to tell if one is within that margin. Signs are counted likewise. A percentage is null where the mean size is within the margin. Agreement between methods doesn't show that they're right.", "quantities": [{"quantity": "the largest rise on the whole way from the reactants to the products, any desorption included, in eV", "methods_and_checks": ["Plane-wave PAW DFT on slabs in the DFT code, with no zero-point terms. A learned potential proposed the structures, r²SCAN+rVV10 converged them, and any other method is a single point on those. This sort of step missed our check against measurements. Against 6 measured barriers to the desorption of H₂ from Si, Ge and diamond, and of HCl and HBr from Ge, with zero-point terms added and the lowest of our mechanisms for each, r²SCAN+rVV10 was off by 0.33 eV on average (15% of their mean size), and too high in 4. On the same structures the error was 0.34 eV (15%) in HSE06-D3(BJ), 0.43 eV (19%) in rev-vdW-DF2, 0.49 eV (21%) in RPBE. Of 8 differences over 0.3 eV between those cases, r²SCAN+rVV10 had the right sign in 8, and was off by 0.63 eV (39%) on average. Most of the references rest on desorption peaks with an assumed prefactor, and are uncertain by about 15%. The largest misses, on diamond, are each for one mechanism. RPBE has no dispersion term, so can put a state that dispersion binds, as it does a large adsorbed molecule, far too high. The methods' agreement is therefore also counted without it."], "members": [{"member": "at an adatom and the nearest rest atom (Ge–I and Ge–H)", "note": "No saddle was found.", "r²SCAN+rVV10": 1.75, "HSE06-D3(BJ)": 1.86, "rev-vdW-DF2": 1.42, "RPBE": 1.24}, {"member": "at an adatom and the nearest rest atom (Ge–I and Sn–H)", "note": "Its own record lists a doubt.", "r²SCAN+rVV10": 1.33, "HSE06-D3(BJ)": 1.45, "rev-vdW-DF2": 1.01, "RPBE": 0.89}], "agreement": {"margin": 0.03, "all methods but RPBE": {"on_each_member's_sign": {"agree": 2, "disagree": 0}, "on_each_pair's_order": {"agree": 1, "disagree": 0}}, "all methods": {"on_each_member's_sign": {"agree": 2, "disagree": 0}, "on_each_pair's_order": {"agree": 1, "disagree": 0}}, "HSE06-D3(BJ) against r²SCAN+rVV10": {"on_each_member's_sign": {"agree": 2, "disagree": 0}, "on_each_pair's_order": {"agree": 1, "disagree": 0}, "mean_difference": 0.115, "mean_absolute_difference_as_percent_of_the_mean_size": 7.5, "mean_absolute_difference_in_changes_between_members_as_percent_of_their_mean_size": 2.4}, "rev-vdW-DF2 against r²SCAN+rVV10": {"on_each_member's_sign": {"agree": 2, "disagree": 0}, "on_each_pair's_order": {"agree": 1, "disagree": 0}, "mean_difference": -0.325, "mean_absolute_difference_as_percent_of_the_mean_size": 21.1, "mean_absolute_difference_in_changes_between_members_as_percent_of_their_mean_size": 2.4}, "RPBE against r²SCAN+rVV10": {"on_each_member's_sign": {"agree": 2, "disagree": 0}, "on_each_pair's_order": {"agree": 1, "disagree": 0}, "mean_difference": -0.475, "mean_absolute_difference_as_percent_of_the_mean_size": 30.8, "mean_absolute_difference_in_changes_between_members_as_percent_of_their_mean_size": 16.7}}}, {"quantity": "the reaction energy, in eV", "methods_and_checks": ["Plane-wave PAW DFT on slabs in the DFT code, with no zero-point terms. A learned potential proposed the structures, r²SCAN+rVV10 converged them, and any other method is a single point on those. This sort of step missed our check against measurements. Against 6 measured barriers to the desorption of H₂ from Si, Ge and diamond, and of HCl and HBr from Ge, with zero-point terms added and the lowest of our mechanisms for each, r²SCAN+rVV10 was off by 0.33 eV on average (15% of their mean size), and too high in 4. On the same structures the error was 0.34 eV (15%) in HSE06-D3(BJ), 0.43 eV (19%) in rev-vdW-DF2, 0.49 eV (21%) in RPBE. Of 8 differences over 0.3 eV between those cases, r²SCAN+rVV10 had the right sign in 8, and was off by 0.63 eV (39%) on average. Most of the references rest on desorption peaks with an assumed prefactor, and are uncertain by about 15%. The largest misses, on diamond, are each for one mechanism. RPBE has no dispersion term, so can put a state that dispersion binds, as it does a large adsorbed molecule, far too high. The methods' agreement is therefore also counted without it."], "members": [{"member": "at an adatom and the nearest rest atom (Ge–I and Ge–H)", "r²SCAN+rVV10": 1.75, "HSE06-D3(BJ)": 1.86, "rev-vdW-DF2": 1.42, "RPBE": 1.24}, {"member": "at an adatom and the nearest rest atom (Ge–I and Sn–H)", "note": "Its own record lists a doubt.", "r²SCAN+rVV10": 1.33, "HSE06-D3(BJ)": 1.45, "rev-vdW-DF2": 1.01, "RPBE": 0.81}], "agreement": {"margin": 0.03, "all methods but RPBE": {"on_each_member's_sign": {"agree": 2, "disagree": 0}, "on_each_pair's_order": {"agree": 1, "disagree": 0}}, "all methods": {"on_each_member's_sign": {"agree": 2, "disagree": 0}, "on_each_pair's_order": {"agree": 1, "disagree": 0}}, "HSE06-D3(BJ) against r²SCAN+rVV10": {"on_each_member's_sign": {"agree": 2, "disagree": 0}, "on_each_pair's_order": {"agree": 1, "disagree": 0}, "mean_difference": 0.115, "mean_absolute_difference_as_percent_of_the_mean_size": 7.5, "mean_absolute_difference_in_changes_between_members_as_percent_of_their_mean_size": 2.4}, "rev-vdW-DF2 against r²SCAN+rVV10": {"on_each_member's_sign": {"agree": 2, "disagree": 0}, "on_each_pair's_order": {"agree": 1, "disagree": 0}, "mean_difference": -0.325, "mean_absolute_difference_as_percent_of_the_mean_size": 21.1, "mean_absolute_difference_in_changes_between_members_as_percent_of_their_mean_size": 2.4}, "RPBE against r²SCAN+rVV10": {"on_each_member's_sign": {"agree": 2, "disagree": 0}, "on_each_pair's_order": {"agree": 1, "disagree": 0}, "mean_difference": -0.515, "mean_absolute_difference_as_percent_of_the_mean_size": 33.4, "mean_absolute_difference_in_changes_between_members_as_percent_of_their_mean_size": 2.4}}}]}